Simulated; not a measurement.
{"material": "amorphous SiO₂/largely crystalline HfO₂ with an oxide layer of Ta", "family": "dipole layers between amorphous silica and largely crystalline hafnia", "design": {"dopant": "Ta", "codopant": null, "share": 50}, "added_cations_1e14_per_cm2": {"Ta": 7.26}, "method": "Learned potentials made this structure. NEP89 quenched the two films, and PET-MAD relaxed them, and then, with every mass set to 25 u, melted the middle of the stack at 5000 K, held it at 3200 K for 4.5 ps, cooled it to 1400 K in 9 ps and then to 100 K, and relaxed it. r²SCAN at 500 eV (PAW, Γ point, dipole correction) then relaxed it for up to 12 steps, towards 0.12 eV/Å. Atoms tagged 0 stayed where the potentials put them, and those tagged 2 moved as one body. The undoped stacks' and crystalline oxides' values were calculated beforehand in the DFT code, with the same PAW files. A threshold shift is the vacuum step of a blank, which is the same stack with a layer of HfO₂, less this stack's.", "check_against_measurements": "This method missed its check: for six elements, differences between mean shifts were 0.32 V off, where 0.25 was allowed and predicting no change gives 0.44. That supports a large change's direction, and not its size. The other quantities are unchecked.", "limits": "There is no silicon channel, gate metal or fixed charge, and the layer was put at the interface by hand. The potentials have no explicit long-range electrostatics. PET-MAD's energies favour large dipoles more than r²SCAN's do, so it probably exaggerates differences between layers. The slab's free faces can set its gap. The melt's height is fixed by an assumed volume for each oxide, which the added thickness mostly repeats.", "note": "This is one small glass. Its step scatters from glass to glass by 0.6 to 1.2 V, depending on the layer, so only the mean of many is a prediction. A state's shares are as the DFT code divides it among the atoms, and another division would give other shares.", "zero_of_the_shifts": "The blank only adds HfO₂ to HfO₂, which should shift nothing, yet its vacuum step lies 0.26 ± 0.05 V from that of the stack with no layer, for an unknown cause. So the zero of these shifts is unsure by about that much, and those from the blank were mostly more negative than the measured ones. This layer's mean shift is negative from the blank and positive from the stack with no layer, so the calculation doesn't show which way it moves a threshold.", "threshold_shift_of_all_cells_V": {"mean": -0.119, "standard_error": 0.067, "cells": 127, "mean_from_the_stack_with_no_layer": 0.142}, "r2SCAN": {"vacuum_step_hafnia_less_silica_eV": -2.346, "slab_gap_eV": 3.727, "highest_filled_state_shares": {"Si": 0.02, "O": 0.95, "Hf": 0.01, "Ta": 0.02}, "lowest_empty_state_shares": {"Si": 0.0, "O": 0.39, "Hf": 0.6, "Ta": 0.0}, "threshold_shift_V": 0.429, "largest_force_left_eV_per_angstrom": 0.107, "dopants": {"Ta": {"effective_coordination_number": 5.0, "oxygen_bond_angstrom": 1.938, "share_of_its_oxygens_on_Si": 0.41, "share_of_its_oxygens_on_Hf": 0.31}}, "Si_O_Si_bridges": 41, "oxygens_on_one_Si": 14, "O_O_bonds": 0}, "structure_from_the_learned_potentials": {"cell_angstrom": [10.5, 10.5, 30.0], "elements": "Si Si O O Si O Si O O O O O Si O O O Si O O O O Si O O Si O O O O O Si O O O O O O Si O O Si O O O Si O O O O O O Si O Si O O O Si O Si Si O Si Si Si Si Si O Si O Si O O O O Hf O Hf O O Hf O O Hf Hf Hf O Hf Hf O Hf O O O O O O O O Hf Hf O O O Hf Hf O Hf O O O O O Hf O O Hf Hf O O O Hf O O O O O Hf O O O Hf Hf O O O O Hf Hf Hf O O O O Ta Ta Ta O Ta Ta O O O O O Ta O O O O O O O O Ta O O O O O O Ta", "tags": "1110110010101001010011110011100110001110111001110010000001111010000001102221222211111211211112222121222122122211211222111121112111222122112121211111111111111111111111111111", "positions_angstrom": [[1.19, 8.01, 11.595], [10.183, 5.786, 10.766], [9.699, 7.272, 10.139], [8.092, 8.083, 7.884], [0.238, 3.058, 9.197], [6.667, 8.116, 15.018], [3.524, 4.917, 7.909], [3.116, 3.634, 6.965], [1.662, 8.642, 10.133], [4.098, 6.416, 5.417], [3.916, 6.13, 11.898], [0.769, 2.7, 5.988], [0.267, 0.574, 15.434], [2.774, 8.664, 6.387], [2.64, 6.227, 7.55], [8.207, 2.536, 12.189], [5.498, 5.743, 6.05], [0.311, 4.599, 9.802], [1.29, 6.825, 5.462], [4.812, 10.078, 5.981], [4.026, 7.687, 9.651], [4.437, 6.268, 10.365], [0.911, 6.367, 11.626], [3.676, 10.044, 10.891], [6.309, 0.128, 6.176], [5.06, 5.32, 7.556], [5.4, 3.985, 17.087], [0.445, 6.88, 17.225], [3.704, 5.007, 9.551], [6.863, 2.955, 7.619], [2.055, 2.389, 6.944], [5.222, 1.765, 9.568], [1.689, 0.857, 14.681], [10.346, 6.828, 7.803], [1.585, 2.335, 8.503], [8.13, 5.674, 8.897], [7.149, 2.712, 15.631], [8.808, 1.61, 11.002], [5.522, 2.465, 12.316], [6.619, 6.899, 5.993], [9.345, 9.663, 12.917], [10.212, 2.17, 10.409], [2.676, 6.259, 14.301], [3.594, 10.123, 8.416], [2.75, 7.057, 6.156], [6.723, 3.986, 10.705], [6.086, 6.375, 10.405], [6.7, 4.346, 13.508], [6.418, 1.572, 5.416], [9.166, 7.465, 5.562], [7.795, 1.506, 9.731], [3.431, 10.082, 6.81], [10.021, 4.987, 6.051], [7.791, 7.989, 6.276], [2.642, 0.963, 6.446], [6.151, 4.342, 5.442], [6.517, 0.387, 7.761], [3.499, 7.12, 13.134], [9.869, 10.156, 14.406], [3.2, 9.09, 9.71], [6.832, 3.381, 12.237], [9.66, 3.036, 7.971], [7.387, 5.397, 10.341], [9.029, 7.041, 8.723], [10.364, 6.546, 6.192], [6.956, 3.012, 5.986], [6.589, 1.735, 8.646], [8.534, 3.008, 5.589], [9.867, 3.431, 6.397], [8.71, 5.381, 11.372], [6.194, 6.786, 15.808], [7.341, 9.453, 5.723], [6.014, 7.402, 24.578], [8.406, 9.151, 22.57], [3.206, 0.401, 24.525], [0.31, 3.951, 18.52], [5.685, 2.152, 22.767], [9.823, 0.398, 23.056], [6.013, 0.402, 24.578], [3.157, 9.152, 22.568], [5.736, 7.391, 19.188], [0.66, 0.122, 16.969], [9.53, 3.901, 20.79], [0.316, 0.486, 18.9], [8.148, 5.579, 20.46], [7.158, 9.151, 24.155], [9.623, 7.311, 20.919], [8.246, 2.216, 20.392], [4.572, 7.402, 23.051], [3.965, 3.905, 20.803], [8.342, 9.186, 20.414], [4.358, 0.434, 20.954], [1.467, 4.285, 16.859], [5.685, 5.651, 22.766], [3.156, 2.153, 22.568], [0.764, 0.398, 24.581], [3.156, 5.655, 22.569], [4.27, 3.027, 14.746], [8.454, 3.902, 24.53], [5.549, 3.965, 19.027], [1.91, 5.649, 24.156], [6.014, 3.903, 24.579], [0.434, 9.15, 22.768], [9.972, 9.127, 19.096], [7.159, 5.651, 24.156], [1.909, 2.149, 24.156], [7.139, 7.456, 20.672], [7.158, 2.15, 24.156], [0.764, 3.9, 24.584], [3.205, 3.901, 24.524], [4.386, 7.384, 20.965], [4.529, 9.159, 19.075], [8.406, 2.152, 22.571], [0.292, 7.249, 19.17], [4.311, 5.751, 18.965], [3.206, 7.402, 24.527], [9.822, 7.399, 23.056], [4.573, 3.902, 23.052], [9.643, 0.503, 20.832], [7.097, 9.131, 18.772], [1.998, 7.658, 20.12], [3.052, 5.796, 20.451], [0.434, 5.649, 22.769], [5.059, 5.865, 15.15], [6.817, 10.484, 14.907], [6.796, 5.631, 18.937], [0.433, 2.15, 22.771], [3.068, 2.019, 20.404], [6.938, 3.815, 20.654], [1.757, 3.507, 14.077], [0.766, 7.399, 24.581], [1.911, 9.148, 24.155], [9.822, 3.899, 23.057], [5.646, 10.474, 17.145], [8.455, 7.402, 24.53], [8.455, 0.4, 24.528], [10.207, 5.62, 15.032], [3.228, 9.176, 20.514], [4.573, 0.403, 23.053], [5.712, 0.424, 19.067], [5.684, 9.152, 22.765], [7.128, 0.444, 20.553], [8.406, 5.653, 22.571], [1.959, 0.145, 20.022], [6.108, 9.491, 13.494], [5.756, 4.041, 15.236], [9.228, 6.142, 16.656], [2.425, 8.196, 12.604], [8.419, 2.245, 16.85], [3.114, 1.767, 13.84], [8.513, 7.857, 16.771], [6.1, 10.424, 11.804], [4.787, 8.077, 13.414], [7.045, 2.254, 18.572], [1.495, 2.472, 19.255], [7.092, 9.431, 16.579], [4.454, 2.086, 19.002], [3.003, 1.91, 11.991], [9.239, 0.28, 11.763], [9.585, 2.132, 18.694], [9.371, 5.787, 18.781], [1.308, 5.304, 19.636], [7.381, 5.663, 15.949], [10.445, 8.664, 12.335], [1.488, 4.966, 15.094], [4.357, 0.387, 13.665], [9.91, 1.945, 15.688], [5.815, 7.605, 17.159], [9.191, 4.06, 17.129], [7.887, 8.962, 12.966], [8.364, 0.301, 17.069], [4.696, 1.094, 11.275]]}, "structure_after_r2SCAN": {"cell_angstrom": [10.5, 10.5, 30.0], "elements": "Si Si O O Si O Si O O O O O Si O O O Si O O O O Si O O Si O O O O O Si O O O O O O Si O O Si O O O Si O O O O O O Si O Si O O O Si O Si Si O Si Si Si Si Si O Si O Si O O O O Hf O Hf O O Hf O O Hf Hf Hf O Hf Hf O Hf O O O O O O O O Hf Hf O O O Hf Hf O Hf O O O O O Hf O O Hf Hf O O O Hf O O O O O Hf O O O Hf Hf O O O O Hf Hf Hf O O O O Ta Ta Ta O Ta Ta O O O O O Ta O O O O O O O O Ta O O O O O O Ta", "tags": "1110110010101001010011110011100110001110111001110010000001111010000001102221222211111211211112222121222122122211211222111121112111222122112121211111111111111111111111111111", "positions_angstrom": [[1.274, 7.974, 11.568], [10.212, 5.79, 10.746], [9.71, 7.275, 10.136], [8.092, 8.083, 7.884], [0.252, 3.075, 9.176], [6.87, 8.118, 14.887], [3.524, 4.917, 7.909], [3.116, 3.634, 6.965], [1.714, 8.606, 10.105], [4.098, 6.416, 5.417], [3.983, 6.109, 11.891], [0.769, 2.7, 5.988], [0.432, 0.584, 15.291], [2.774, 8.664, 6.387], [2.64, 6.227, 7.55], [8.314, 2.503, 12.168], [5.498, 5.743, 6.05], [0.323, 4.616, 9.764], [1.29, 6.825, 5.462], [4.812, 10.078, 5.981], [4.093, 7.692, 9.653], [4.474, 6.254, 10.347], [0.964, 6.343, 11.595], [3.69, 10.042, 10.892], [6.309, 0.128, 6.176], [5.06, 5.32, 7.556], [5.685, 4.008, 17.005], [0.742, 6.899, 17.024], [3.712, 5.008, 9.549], [6.863, 2.955, 7.619], [2.055, 2.389, 6.944], [5.225, 1.779, 9.55], [1.828, 0.822, 14.489], [10.346, 6.828, 7.803], [1.585, 2.335, 8.503], [8.13, 5.674, 8.897], [7.398, 2.753, 15.492], [8.87, 1.586, 10.953], [5.664, 2.381, 12.301], [6.619, 6.899, 5.993], [9.446, 9.653, 12.838], [10.261, 2.179, 10.389], [2.855, 6.301, 14.324], [3.594, 10.123, 8.416], [2.75, 7.057, 6.156], [6.8, 3.936, 10.651], [6.117, 6.336, 10.418], [6.8, 4.368, 13.394], [6.418, 1.572, 5.416], [9.166, 7.465, 5.562], [7.815, 1.498, 9.716], [3.431, 10.082, 6.81], [10.021, 4.987, 6.051], [7.791, 7.989, 6.276], [2.642, 0.963, 6.446], [6.151, 4.342, 5.442], [6.517, 0.387, 7.761], [3.612, 7.129, 13.104], [9.966, 10.167, 14.329], [3.244, 9.082, 9.7], [6.936, 3.336, 12.175], [9.66, 3.036, 7.971], [7.424, 5.376, 10.339], [9.029, 7.041, 8.723], [10.364, 6.546, 6.192], [6.956, 3.012, 5.986], [6.589, 1.735, 8.646], [8.534, 3.008, 5.589], [9.867, 3.431, 6.397], [8.747, 5.376, 11.365], [6.429, 6.791, 15.692], [7.341, 9.453, 5.723], [6.372, 7.449, 24.415], [8.764, 9.198, 22.408], [3.564, 0.448, 24.362], [0.552, 3.978, 18.48], [6.043, 2.199, 22.604], [10.181, 0.445, 22.893], [6.371, 0.449, 24.415], [3.515, 9.199, 22.405], [6.069, 7.438, 19.064], [0.886, 0.156, 16.815], [9.894, 3.942, 20.584], [0.65, 0.527, 18.751], [8.481, 5.633, 20.313], [7.516, 9.198, 23.992], [9.99, 7.362, 20.759], [8.574, 2.237, 20.24], [4.93, 7.448, 22.888], [4.311, 3.949, 20.644], [8.695, 9.21, 20.248], [4.706, 0.479, 20.8], [1.711, 4.303, 16.827], [6.043, 5.698, 22.603], [3.514, 2.2, 22.406], [1.122, 0.445, 24.418], [3.514, 5.702, 22.406], [4.462, 2.99, 14.739], [8.812, 3.949, 24.367], [5.861, 4.007, 18.922], [2.267, 5.696, 23.993], [6.371, 3.95, 24.417], [0.792, 9.197, 22.605], [10.308, 9.17, 18.939], [7.517, 5.698, 23.993], [2.267, 2.196, 23.993], [7.486, 7.496, 20.547], [7.516, 2.197, 23.993], [1.122, 3.946, 24.421], [3.562, 3.948, 24.361], [4.722, 7.422, 20.816], [4.884, 9.194, 18.953], [8.764, 2.199, 22.409], [0.641, 7.297, 18.961], [4.634, 5.798, 18.819], [3.564, 7.449, 24.364], [10.18, 7.446, 22.893], [4.931, 3.949, 22.889], [10.005, 0.541, 20.686], [7.432, 9.15, 18.631], [2.375, 7.71, 19.856], [3.371, 5.848, 20.28], [0.792, 5.696, 22.606], [5.27, 5.861, 15.095], [6.986, 10.496, 14.76], [7.118, 5.665, 18.819], [0.791, 2.197, 22.608], [3.396, 2.058, 20.241], [7.293, 3.846, 20.53], [1.984, 3.524, 14.069], [1.124, 7.446, 24.418], [2.268, 9.195, 23.992], [10.18, 3.946, 22.894], [5.918, 10.476, 17.027], [8.813, 7.449, 24.368], [8.813, 0.447, 24.366], [10.39, 5.574, 14.914], [3.563, 9.219, 20.351], [4.931, 0.45, 22.89], [6.042, 0.463, 18.925], [6.042, 9.199, 22.602], [7.482, 0.471, 20.407], [8.764, 5.7, 22.408], [2.332, 0.186, 19.814], [6.227, 9.481, 13.377], [5.944, 4.032, 15.135], [9.466, 6.158, 16.525], [2.513, 8.171, 12.57], [8.667, 2.286, 16.707], [3.265, 1.794, 13.764], [8.776, 7.889, 16.61], [6.192, 10.344, 11.663], [4.897, 8.078, 13.38], [7.345, 2.282, 18.448], [1.776, 2.514, 19.174], [7.355, 9.452, 16.408], [4.767, 2.114, 18.852], [3.12, 1.973, 11.938], [9.339, 0.244, 11.669], [9.874, 2.121, 18.544], [9.669, 5.876, 18.63], [1.604, 5.371, 19.508], [7.633, 5.688, 15.83], [10.549, 8.635, 12.322], [1.685, 4.989, 15.07], [4.504, 0.388, 13.561], [10.146, 1.998, 15.535], [6.09, 7.624, 17.046], [9.424, 4.089, 17.074], [8.003, 8.934, 12.857], [8.601, 0.342, 16.889], [4.768, 1.051, 11.246]]}, "run_times": ["melt and quench of 2 cells with the learned potential PET-MAD, 64 runs (172 atoms): 2,169 to 5,211 s each on 4 vCPUs (AMD EPYC, Intel Xeon).", "r²SCAN relaxation, 128 runs (172 atoms): 123 to 933 s each on 16 vCPUs (AMD EPYC, Intel Xeon).", "HSE06 single point, 4 runs (172 atoms): 501 to 856 s each on 16 vCPUs (AMD EPYC, Intel Xeon)."]}